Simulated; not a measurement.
{"formula": "C4H2N5NaO", "space_group": "P2_1/c", "property": "electric field gradients and quadrupole couplings", "method": {"name": "r²SCAN+rVV10", "program": "dft", "known_error": "In our tests on 74 crystals, 83 quadrupole couplings of various elements lay typically 10% from the measured ones, and within 25% four times in five, though small ones can be far off."}, "notes": ["The gradients are for atoms at rest. Vzz is the tensor's principal value of largest size. A coupling is the size of eQVzz/h, for the isotope's tabulated quadrupole moment Q (Stone, IAEA, INDC(NDS)-0833, 2021). A site's number counts its element's sites in the structure's order.", "Our tests had no ²H, and no ¹⁴N in a molecule. Where water or a CH₃, NH₃ or NH₄ group turns, a measured coupling is an average, and can be far smaller.", "The remaining notes are on the crystal's structure and ground state.", "The gap in r²SCAN+rVV10 is typically 20 to 30% too narrow, by our tests."], "caution": "Some of these results are doubtful; see the notes after them.", "values": {"sites": {"Na": {"Vzz_1e21_V_per_m2": 0.48, "asymmetry": 0.59, "Vzz_axis": "at 40° to its shortest bond (to O)", "isotope": "23Na", "quadrupole_coupling_size_MHz": 1.2, "highest_NQR_line_MHz": 0.633}, "C1": {"Vzz_1e21_V_per_m2": 0.62, "asymmetry": 0.7}, "C2": {"Vzz_1e21_V_per_m2": -3.34, "asymmetry": 0.02}, "C3": {"Vzz_1e21_V_per_m2": 0.72, "asymmetry": 0.34}, "C4": {"Vzz_1e21_V_per_m2": -3.58, "asymmetry": 0.09}, "O": {"Vzz_1e21_V_per_m2": -13.1, "asymmetry": 0.81, "isotope": "17O", "quadrupole_coupling_size_MHz": 8.13, "highest_NQR_line_MHz": 2.22}, "N1": {"Vzz_1e21_V_per_m2": -8.74, "asymmetry": 0.33, "isotope": "14N", "quadrupole_coupling_size_MHz": 4.32, "highest_NQR_line_MHz": 3.59}, "N2": {"Vzz_1e21_V_per_m2": -8.37, "asymmetry": 0.38, "isotope": "14N", "quadrupole_coupling_size_MHz": 4.14, "highest_NQR_line_MHz": 3.49}, "N3": {"Vzz_1e21_V_per_m2": -8.75, "asymmetry": 0.56, "isotope": "14N", "quadrupole_coupling_size_MHz": 4.32, "highest_NQR_line_MHz": 3.85}, "N4": {"Vzz_1e21_V_per_m2": -7.79, "asymmetry": 0.23, "isotope": "14N", "quadrupole_coupling_size_MHz": 3.85, "highest_NQR_line_MHz": 3.11}, "N5": {"Vzz_1e21_V_per_m2": -7.42, "asymmetry": 0.29, "isotope": "14N", "quadrupole_coupling_size_MHz": 3.67, "highest_NQR_line_MHz": 3.02}, "H1": {"Vzz_1e21_V_per_m2": 3.33, "asymmetry": 0.14, "isotope": "2H", "quadrupole_coupling_size_MHz": 0.23, "highest_NQR_line_MHz": 0.18}, "H2": {"Vzz_1e21_V_per_m2": 3.56, "asymmetry": 0.12, "isotope": "2H", "quadrupole_coupling_size_MHz": 0.246, "highest_NQR_line_MHz": 0.192}}}, "structure": {"cell": {"a": 3.569, "b": 20.327, "c": 9.602, "beta": 97.94}, "sites": [["Na", "4e", 0.1497, 0.1215, 0.1951], ["C", "4e", 0.0269, 0.1306, 0.7035], ["C", "4e", 0.0873, 0.1263, 0.5622], ["C", "4e", 0.111, 0.0853, 0.8133], ["C", "4e", 0.2661, 0.0219, 0.8105], ["O", "4e", 0.3789, 0.6935, 0.3482], ["N", "4e", 0.0094, 0.113, 0.9303], ["N", "4e", 0.1231, 0.684, 0.7416], ["N", "4e", 0.1298, 0.6718, 0.6069], ["N", "4e", 0.1416, 0.1224, 0.4466], ["N", "4e", 0.3911, 0.5304, 0.3057], ["H", "4e", 0.3025, 0.7365, 0.3074], ["H", "4e", 0.3457, 0.6978, 0.4472]], "relaxed_in": "r²SCAN+rVV10", "starting_structure": "a measured one from the Crystallography Open Database"}, "ground_state": {"method": "r²SCAN+rVV10", "program": "dft", "energy_above_hull_meV_per_atom": 321, "magnetic_order": "none"}, "notes_on_the_results": {"notes": ["Where the asymmetry is near 1, Vzz's sign and axis say little."]}, "run_times": {"this_property": ["r²SCAN+rVV10 single point with electric field gradients (52 atoms, 60 k-points): 32 s on 16 vCPUs (AMD EPYC)."]}}